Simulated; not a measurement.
{"formula": "MgHf2O5", "space_group": "Cmcm", "property": "point defect", "of": {"defect": "Hf vacancy"}, "method": {"name": "HSE06 supercell at one k-point, with the atoms held where r²SCAN left them after a search in PBEsol, and corrected for its size", "program": "VASP 6.6.1, with our DFT code for the band gap and the permittivities, and pydefect 0.10.1 for the correction", "known_error": "This sort of defect wasn't checked systematically, but donors' levels deeper than 0.1 eV were 0.3 eV from measured ones on average, and anion vacancies' 0.5 eV; it binds localised holes less deeply than our study in r²SCAN, by up to 2 eV in the widest gaps."}, "notes": ["Charges from +4 to −4 were calculated, in a supercell of 80 atoms whose images lie 10.3 Å apart. There, at one mean-value k-point, away from Γ, VASP relaxed 84 defect structures with PBEsol, and then, with r²SCAN, the best at each charge that the defect held. A relaxation stops, often at its first step in the second functional, once it is predicted to gain under 4 meV more in the first or 8 meV in the second, and that gain is counted. One that runs out of steps may have up to 50 meV left. The size correction (after Kumagai and Oba) uses a static permittivity of 11.0 to 13.0 by axis.", "At a charge of −2 or above, the vacancy's holes can bond the anions around it in many ways. So further starting structures brought those anions together, or moved one towards the empty site. The most promising new structures, if any, were also relaxed in r²SCAN, and count where it finds them clearly lower. A still lower one isn't ruled out.", "Only the nearest neighbours are listed, so longer bonds may be left out.", "The remaining notes are on the crystal's structure and ground state.", "The gap in r²SCAN is typically 20 to 30% too narrow, by our tests."], "caution": "Some of these results are doubtful; see the notes after them.", "structure": {"cell": {"a": 3.953, "b": 10.297, "c": 10.407}, "sites": [["Mg", "4c", 0, 0.1854, 0.25], ["Hf", "8f", 0, 0.1369, 0.5684], ["O", "4c", 0, 0.7717, 0.25], ["O", "8f", 0, 0.0491, 0.1136], ["O", "8f", 0, 0.3063, 0.0672]], "relaxed_in": "r²SCAN", "starting_structure": "a guess, made by putting other elements into another crystal's structure, and relaxing or resizing it with learned potentials"}, "values": {"host_band_gap_eV": 6.45, "stable_charges": null, "transition_levels": [{"charges": "+4/+2", "above_valence_band_eV": null, "below_conduction_band_eV": null}, {"charges": "+2/+1", "above_valence_band_eV": 1.08, "below_conduction_band_eV": 5.37}, {"charges": "+1/0", "above_valence_band_eV": 1.36, "below_conduction_band_eV": 5.1}, {"charges": "0/-1", "above_valence_band_eV": 1.65, "below_conduction_band_eV": 4.8}, {"charges": "-1/-2", "above_valence_band_eV": null, "below_conduction_band_eV": null}, {"charges": "-2/-3", "above_valence_band_eV": null, "below_conduction_band_eV": null}, {"charges": "-3/-4", "above_valence_band_eV": null, "below_conduction_band_eV": null}]}, "ground_state": {"method": "r²SCAN", "program": "our DFT code", "energy_above_hull_meV_per_atom": 42, "magnetic_order": "none"}, "notes_on_the_results": {"notes": ["VASP then ran HSE06 on eight of the defect's structures and on the perfect cell, with the atoms held. Those are the states that were stable in r²SCAN or might become so, and the hybrid hasn't tested any other charge. The valence-band top is the perfect cell's highest level, moved by r²SCAN's step from its k-point to the true top, and the gap of 6.5 eV is HSE06's by our DFT code. These values leave out spin–orbit coupling, which hardly changes the ground state's gap.", "The study in r²SCAN has these doubts. The closed shell at a charge of −2 came out unstable beside a stable open one, from whose structure it wasn't started. So a lower form or spin of it may have been missed, and its energy and levels aren't settled. With the Fermi level at the conduction-band bottom, Mg on Hf's site and a distant vacancy of Mg together cost 2.6 eV less, so there this vacancy may turn into such a pair. By this method a hole also traps itself in the perfect crystal, by 0.79 eV, so no more than the rest of its depth binds it to the defect. The hybrid ran only on its structures, so a level beside a charge of −2 isn't settled here either.", "A hybrid can put a charge's structures and spins in another order than r²SCAN does, and tends to favour bonds between anions. So any other one that r²SCAN had relaxed was to be repeated too, if by r²SCAN's differences of energy it would come within 0.2 eV of being stable in HSE06, within 0.5 eV at a charge that HSE06 hadn't yet run, or within 0.8 eV where it has more such bonds than r²SCAN's choice. That added three runs, at a charge of +2, 0 and −3, but none of them changes the stable states. Two further states at a charge of +3 were left out, since r²SCAN holds their carriers only loosely. One of them is probably stable all the same.", "As the Fermi level rises through the gap, the defect's charge seems to go from +4 to +2, then +1, then 0, then −1, then −2, then −3, then −4. (+4/+2) isn't settled: at a charge of +3, a further electron may well be held like the one before it, but this method can't show by how much. Whatever that state's energy, the charges +4 and +2 cross 0.01 eV above the valence-band top and 6.44 eV below the conduction-band bottom. The charge of +2 may not be stable at all, since the state at a charge of +3 may lie lower. (+2/+1) lies 1.08 eV above the valence-band top and 5.37 eV below the conduction-band bottom. (+1/0) lies 1.36 eV above the valence-band top and 5.10 eV below the conduction-band bottom. (0/−1) lies 1.65 eV above the valence-band top and 4.80 eV below the conduction-band bottom. (−1/−2) isn't settled, and came out 2.56 eV above the valence-band top and 3.89 eV below the conduction-band bottom. (−2/−3) isn't settled, and came out 3.00 eV above the valence-band top and 3.45 eV below the conduction-band bottom.", "At a charge of −4, its 6 nearest O (at first 1.97 to 2.24 Å away) move by 0.2 to 0.5 Å outwards. At a charge of −3, with one unpaired electron and 74% of the atoms' spin on one O, its 6 nearest O (at first 1.97 to 2.24 Å away) move by 0.2 to 0.4 Å outwards. At a charge of −2, one O atom nearby moves 1.3 Å, and then has 1 O at 1.53 Å. At a charge of −1, with one unpaired electron and 93% of the atoms' spin on two O, one O atom nearby moves 1.5 Å, and then has 1 O at 1.38 Å. At a charge of 0, one O atom nearby moves 1.8 Å, into the empty site, and then has 2 O at 1.45 to 1.50 Å.", "At a charge of −1, HSE06 leaves a force of 1.7 eV/Å, net of any in the perfect cell, on an atom, so that state might gain up to some tenths of an eV by relaxing.", "In the study in r²SCAN, the last hole at a charge of +2 is bound hardly more deeply, if at all, than one that traps itself in the perfect crystal, which gains 0.79 eV with its self-interaction avoided. So it may belong or pass to the host, and that charge may not be stable. HSE06 often makes so wide a gap too narrow, by a few tenths of an eV or, in the widest, by over 2 eV, so levels may lie further from one edge or both than is given, and one just inside the true gap may be missed.", "Separate calculations, on this crystal or similar ones, suggest that, at a charge of −4, the vacancy may have a lower structure than this search found, in which an atom of another element has left its own site for the empty one. So the values that this is estimated to change most aren't given, and others may be off by some tenths of an eV. The other values and notes are for the structures that were found, which may persist behind a barrier that wasn't calculated."]}, "run_times": {"this_property": ["Our DFT code, r²SCAN single point (16 atoms, 48 k-points): 11 s on 4 vCPUs (AMD EPYC).", "Our DFT code, HSE06 single point with band energies (16 atoms, 24 k-points, bands at 2 k-points): 48 s on 16 vCPUs (AMD EPYC).", "Our DFT code, r²SCAN single point with band energies (16 atoms, 96 k-points, bands at 4 k-points): 11 s on 4 vCPUs (AMD EPYC).", "Our DFT code, r²SCAN DFPT Γ-point phonons, permittivity and Born charges with their ground state (16 atoms, 48 k-points, further k-points of its own for the field's response): 34 s on 16 vCPUs (AMD EPYC).", "pydefect, finite-size charge corrections, 97 runs: 2 to 6 s each on 4 vCPUs, summing to 4.0 min.", "Its runs, timed or not, include those on the perfect crystal, and the semilocal search for the defect's structures."]}}